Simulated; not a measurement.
{"formula": "Pd2PtAg2Au2", "space_group": "C2/m", "property": "optical response and colour of a metal", "method": {"name": "r²SCAN", "program": "dft", "known_error": "In our tests on 21 metals, its reflectance near 633 nm missed the measured one by 4 percentage points in the median, but by 19 to 28 in copper, TiN and AuAl₂, and in an earlier test by 38 in VN."}, "notes": ["The spectrum is that of independent particles, without local fields or spin–orbit coupling. The free electrons' damping isn't calculated, but taken as 0.1 eV. The transitions between bands are smeared by 0.1 eV, and their lifetimes, which would smooth peaks and dips, are left out.", "A reflectance is a flat surface's at normal incidence, and the colour is that of its mirror reflection in daylight. They and ε are means over polarisations. The film is free-standing and has that mean ε, and the sunlight is AM1.5G. The sphere is far smaller than the wavelength, and a value for a range is a mean over photon energy.", "r²SCAN puts the filled d bands of Ag and Au too high, so any transitions from them begin too low, in a true metal by some tenths of an eV.", "The lowest plasmon is taken as the first energy at which ε₁ rises through zero with an ε₂ under 2, or under 5 if that zero is sharp."], "values": {"unscreened_plasma_energy_of_free_electrons_eV": 4.23, "least_unscreened_plasma_energy_over_polarisations_eV": 3.91, "polarisation_of_plasmon_and_onset": "in the direction in which the crystal conducts best", "lowest_plasmon_eV": null, "interband_onset_eV": null, "reflectance_percent": {"450 nm": 56, "550 nm": 61, "633 nm": 65, "650 nm": 66}, "permittivity_at_633_nm": {"ε1": -10, "ε2": 18}, "interband_ε2": {"0.5 eV": 90, "0.75 eV": 53, "1 eV": 41, "1.25 eV": 38, "1.5 eV": 30, "2 eV": 17, "3 eV": 10, "5 eV": 4.9}, "plasmonic_quality_−ε1/ε2_at_633_nm": 0.56, "colour_CIELAB": {"L*": 82, "a*": 1, "b*": 5, "C*": 5}, "sunlight_absorbed_by_an_opaque_piece_percent": 34, "daylight_through_a_10_nm_film_percent": 26, "width_of_hyperbolic_range_eV": 0.0, "absorption_of_a_small_sphere_in_water_um2_per_um3": {"400 to 700 nm": 19, "700 to 1350 nm": 4.0}, "mean_interband_ε2_from_800_to_2500_nm": 46}, "structure": {"cell": {"a": 8.921, "b": 4.076, "c": 6.344, "beta": 98.57}, "sites": [["Pd", "4i", 0.283, 0, 0.8611], ["Pt", "2a", 0, 0, 0], ["Ag", "4i", 0.4308, 0, 0.2798], ["Au", "4i", 0.1443, 0, 0.423]], "relaxed_in": "r²SCAN", "starting_structure": "a calculated one from the Alexandria database"}, "ground_state": {"method": "r²SCAN", "program": "dft", "energy_above_hull_meV_per_atom": 39, "magnetic_order": "none"}, "notes_on_the_results": {"notes": ["The free electrons' plasma energy is 4.23 eV (4.6 perpendicular to the ab plane, 4.2 along a and 3.9 along b). The plasmon is given for light polarised in the direction in which the crystal conducts best. That polarisation's ε₁ first rises through zero at 6.39 eV, but with an ε₂ of 3.6 that is too damped to count as a plasmon. With such a loss a zero counts only if its width is under a fifth of its energy, and this one's width is more than that energy. That polarisation has no plasmon up to 24 eV.", "For light polarised in the direction in which the crystal conducts best, the ε₂ of the transitions between bands is already over 1 at 0.3 eV, the lowest energy that is looked at, so no onset is given.", "At 633 nm, depending on the polarisation, the reflectance runs from 64 to 67%, a contrast of 3 points.", "The absorption of a small sphere of it in water has no strong, clear peak between 0.5 and 5 eV, but rises to 92 μm² per μm³ by 5 eV. The sphere's plasmon needs ε₁ near −3.5 and a small ε₂.", "From 6.40 eV to 6.90 eV, ε₁ is negative for one polarisation and positive for another, and that is the widest of several such stretches. But to count as hyperbolic it has to be larger in size than ε₂ in both, and no such range is 0.05 eV wide. Within that stretch it comes nearest at 6.63 eV, where ε is −0.06 + 3.7i along b and 0.05 + 3.4i at 36° from c."]}, "run_times": {"this_property": ["r²SCAN single point with independent-particle optics (7 atoms, 576 k-points, 116 bands, k·p interpolation between the k-points): 3.1 min on 4 vCPUs (AMD EPYC)."]}}